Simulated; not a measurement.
{"material": "amorphous Al₀.₉Ti₀.₁O₁.₅₅ on GaN", "family": "amorphous insulators on GaN and silicon carbide", "design": {"channel": "GaN", "host": "Al", "guest": "Ti", "share": 0.1, "nitrogen": 0}, "what": "one periodic stack of amorphous Al₀.₉Ti₀.₁O₁.₅₅ and GaN(0001), with two interfaces", "formula": "Al44Ga120Ti5H18N120O85", "method": "Quenched from the melt with the learned potential PET-MAD, and partly relaxed in r²SCAN with the channel's inner planes held. The barriers use this stack's line-up, HSE06 edges for the channel, and dielectric-dependent PBE0 edges for the vibrating glass. The channel is two mirrored halves, whose backs are capped with hydrogen and face each other across a gap.", "check_against_measurements": {"summary": "Barriers for holes were compared with 18 photoemission values from three groups, mostly of simple oxides on GaN. A change of insulator within one group's values was 0.63 eV off, against 1.03 eV for predicting no change, but among the metal oxides alone it was hardly better than predicting no change. Barriers for electrons failed the same check (1.6 eV off, no better than no change), and oxynitrides, the interface's own dipole and the other properties are unchecked.", "properties": {"barrier for holes": {"bar": "missed, with an error in a change of 0.63 eV, where 0.5 was allowed and predicting no change gives 1.03", "least_change_taken_as_resolved": "0.65 eV"}}, "failed": {"barrier for electrons": "an error in a change of 1.63 eV, against a bar of 0.50 and 1.60 for predicting no change"}}, "known_limit": "Against 12 measured cases on GaN and SiC, ten of this method's conduction edges were within about 0.8 eV, as often high as low. MgO's was about 3 eV too low, and that of an oxide of Al and Ti 1.5 eV too high. So a change in the barrier for electrons between insulators was no better than predicting none.", "caveats": ["By our own rule, a cell is partly crystallised if its cations' strongest Bragg peak is over half a perfect crystal's. Glassy ones have 0.15 to 0.4 of it, and some lie between.", "The hybrid's gaps of these glasses can miss those of real films by about 2 eV either way. Silica's is 9.9 eV against a measured 8.9 (Afanas'ev and Stesmans, 2000), and MgO's barriers on GaN are 2.3 eV for holes and 0.1 for electrons, against a measured 1.2 and 2.8 (Supardan and colleagues, 2019)."], "why_null": "On GaN, this method put the conduction edge about 3 eV too low for MgO, and 1.5 eV too high for an oxide of Al and Ti, so it gives no barrier for electrons for insulators like those.", "against_photoemission": "This very pair wasn't compared. In the check's Al₂O₃ on GaN, the insulator's conduction edge over the channel's valence edge is 0.13 eV above the median of 3 series of measurements (whose values span 0.8 eV), and the barrier for holes is within 0.1 eV of the median of 2 series of measurements (whose values span 0.8 eV). This design may miss by another amount.", "quench_ps": 14.1, "partly_crystallised": false, "strongest_bragg_peak_of_the_cations": 0.296, "barriers_ev": {"electrons": null, "holes": 1.513}, "r2scan_gap_at_one_k_point_ev": 2.311, "largest_force_left_ev_angstrom": 0.008, "structure_from_learned_potential": {"lattice_angstrom": [[9.567, 5.524, 0.0], [-9.567, 5.524, 0.0], [0.0, 0.0, 45.397]], "sites_fractional": [["Ga", 0.9976, 0.4983, 0.6157], ["Ga", 0.1635, 0.8356, 0.6171], ["Ga", 0.9943, 0.9944, 0.6175], ["Ga", 0.1709, 0.3394, 0.6169], ["Ga", 0.3346, 0.6688, 0.6168], ["Ga", 0.3377, 0.1709, 0.6197], ["Ga", 0.4983, 0.4981, 0.6177], ["Ga", 0.664, 0.8365, 0.6185], ["Ga", 0.4943, 0.9938, 0.6192], ["Ga", 0.6628, 0.3355, 0.6182], ["Ga", 0.8364, 0.6676, 0.6172], ["Ga", 0.8376, 0.1691, 0.618], ["N", 0.1651, 0.6678, 0.6046], ["N", 0.3329, 0.0025, 0.6038], ["N", 0.1659, 0.1659, 0.6063], ["N", 0.3356, 0.5024, 0.6023], ["N", 0.5001, 0.8347, 0.6027], ["N", 0.4988, 0.3333, 0.603], ["N", 0.6673, 0.6687, 0.6059], ["N", 0.8312, 0.0015, 0.6034], ["N", 0.6657, 0.1663, 0.6069], ["N", 0.8305, 0.4982, 0.6028], ["N", 0.9983, 0.8329, 0.6021], ["N", 0.0009, 0.3332, 0.6027], ["Ga", 0.1669, 0.6672, 0.5609], ["Ga", 0.3337, 0.0008, 0.5612], ["Ga", 0.1671, 0.1664, 0.5617], ["Ga", 0.3338, 0.5004, 0.5603], ["Ga", 0.5003, 0.8338, 0.5605], ["Ga", 0.4996, 0.333, 0.5606], ["Ga", 0.6666, 0.6671, 0.5615], ["Ga", 0.8329, 0.0001, 0.5608], ["Ga", 0.6663, 0.1664, 0.562], ["Ga", 0.8325, 0.4996, 0.5604], ["Ga", 0.9999, 0.8332, 0.5601], ["Ga", 0.0, 0.3328, 0.5603], ["N", 0.0, 0.5, 0.5467], ["N", 0.1667, 0.8333, 0.5467], ["N", 0.0, 0.0, 0.5467], ["N", 0.1667, 0.3333, 0.5467], ["N", 0.3333, 0.6667, 0.5467], ["N", 0.3333, 0.1667, 0.5467], ["N", 0.5, 0.5, 0.5467], ["N", 0.6667, 0.8333, 0.5467], ["N", 0.5, 0.0, 0.5467], ["N", 0.6667, 0.3333, 0.5467], ["N", 0.8333, 0.6667, 0.5467], ["N", 0.8333, 0.1667, 0.5467], ["Ga", 0.0, 0.5, 0.5036], ["Ga", 0.1667, 0.8333, 0.5036], ["Ga", 0.0, 0.0, 0.5036], ["Ga", 0.1667, 0.3333, 0.5036], ["Ga", 0.3333, 0.6667, 0.5036], ["Ga", 0.3333, 0.1667, 0.5036], ["Ga", 0.5, 0.5, 0.5036], ["Ga", 0.6667, 0.8333, 0.5036], ["Ga", 0.5, 0.0, 0.5036], ["Ga", 0.6667, 0.3333, 0.5036], ["Ga", 0.8333, 0.6667, 0.5036], ["Ga", 0.8333, 0.1667, 0.5036], ["N", 0.1667, 0.6667, 0.4895], ["N", 0.3333, 1.0, 0.4895], ["N", 0.1667, 0.1667, 0.4895], ["N", 0.3333, 0.5, 0.4895], ["N", 0.5, 0.8333, 0.4895], ["N", 0.5, 0.3333, 0.4895], ["N", 0.6667, 0.6667, 0.4895], ["N", 0.8333, 1.0, 0.4895], ["N", 0.6667, 0.1667, 0.4895], ["N", 0.8333, 0.5, 0.4895], ["N", 0.0, 0.8333, 0.4895], ["N", 1.0, 0.3333, 0.4895], ["Ga", 0.1667, 0.6667, 0.4464], ["Ga", 0.3333, 1.0, 0.4464], ["Ga", 0.1667, 0.1667, 0.4464], ["Ga", 0.3333, 0.5, 0.4464], ["Ga", 0.5, 0.8333, 0.4464], ["Ga", 0.5, 0.3333, 0.4464], ["Ga", 0.6667, 0.6667, 0.4464], ["Ga", 0.8333, 1.0, 0.4464], ["Ga", 0.6667, 0.1667, 0.4464], ["Ga", 0.8333, 0.5, 0.4464], ["Ga", 0.0, 0.8333, 0.4464], ["Ga", 1.0, 0.3333, 0.4464], ["N", 0.0, 0.5, 0.4323], ["N", 0.1667, 0.8333, 0.4323], ["N", 0.0, 0.0, 0.4323], ["N", 0.1667, 0.3333, 0.4323], ["N", 0.3333, 0.6667, 0.4323], ["N", 0.3333, 0.1667, 0.4323], ["N", 0.5, 0.5, 0.4323], ["N", 0.6667, 0.8333, 0.4323], ["N", 0.5, 0.0, 0.4323], ["N", 0.6667, 0.3333, 0.4323], ["N", 0.8333, 0.6667, 0.4323], ["N", 0.8333, 0.1667, 0.4323], ["Ga", 0.0, 0.5, 0.3892], ["Ga", 0.1667, 0.8333, 0.3892], ["Ga", 0.0, 0.0, 0.3892], ["Ga", 0.1667, 0.3333, 0.3892], ["Ga", 0.3333, 0.6667, 0.3892], ["Ga", 0.3333, 0.1667, 0.3892], ["Ga", 0.5, 0.5, 0.3892], ["Ga", 0.6667, 0.8333, 0.3892], ["Ga", 0.5, 0.0, 0.3892], ["Ga", 0.6667, 0.3333, 0.3892], ["Ga", 0.8333, 0.6667, 0.3892], ["Ga", 0.8333, 0.1667, 0.3892], ["N", 0.1667, 0.6667, 0.3751], ["N", 0.3333, 1.0, 0.3751], ["N", 0.1667, 0.1667, 0.3751], ["N", 0.3333, 0.5, 0.3751], ["N", 0.5, 0.8333, 0.3751], ["N", 0.5, 0.3333, 0.3751], ["N", 0.6667, 0.6667, 0.3751], ["N", 0.8333, 1.0, 0.3751], ["N", 0.6667, 0.1667, 0.3751], ["N", 0.8333, 0.5, 0.3751], ["N", 0.0, 0.8333, 0.3751], ["N", 1.0, 0.3333, 0.3751], ["H", 0.3333, 1.0, 0.3526], ["H", 0.1667, 0.1667, 0.3526], ["H", 0.3333, 0.5, 0.3526], ["H", 0.5, 0.8333, 0.3526], ["H", 0.6667, 0.6667, 0.3526], ["H", 0.6667, 0.1667, 0.3526], ["H", 0.8333, 0.5, 0.3526], ["H", 0.0, 0.8333, 0.3526], ["H", 1.0, 0.3333, 0.3526], ["Ga", 0.9929, 0.4929, 0.9988], ["Ga", 0.1722, 0.8256, 0.9989], ["Ga", 0.008, 0.9999, 0.0002], ["Ga", 0.1648, 0.3294, 0.0004], ["Ga", 0.3324, 0.6613, 0.0006], ["Ga", 0.3367, 0.1646, 0.9996], ["Ga", 0.4957, 0.4945, 0.0026], ["Ga", 0.6847, 0.8312, 0.9993], ["Ga", 0.501, 0.0028, 0.0021], ["Ga", 0.664, 0.3354, 0.9989], ["Ga", 0.8272, 0.6758, 0.0009], ["Ga", 0.8261, 0.1526, 0.0001], ["N", 0.163, 0.6554, 0.0144], ["N", 0.3302, 0.9954, 0.0145], ["N", 0.1702, 0.1662, 0.0145], ["N", 0.3292, 0.4951, 0.0154], ["N", 0.5074, 0.8325, 0.0113], ["N", 0.5001, 0.3293, 0.015], ["N", 0.6579, 0.6591, 0.0167], ["N", 0.8413, 0.9973, 0.0153], ["N", 0.6706, 0.1725, 0.0146], ["N", 0.8317, 0.5049, 0.0122], ["N", 0.0063, 0.8309, 0.0133], ["N", 0.9934, 0.3262, 0.0122], ["Ga", 0.1659, 0.6651, 0.0571], ["Ga", 0.3321, 0.9995, 0.0572], ["Ga", 0.1674, 0.1667, 0.0571], ["Ga", 0.3327, 0.4993, 0.0577], ["Ga", 0.5015, 0.8329, 0.0563], ["Ga", 0.5002, 0.3323, 0.0575], ["Ga", 0.6656, 0.666, 0.0585], ["Ga", 0.8345, 0.9996, 0.0577], ["Ga", 0.6679, 0.1685, 0.0573], ["Ga", 0.833, 0.5007, 0.0564], ["Ga", 0.0015, 0.8333, 0.0567], ["Ga", 0.9992, 0.3325, 0.0565], ["N", 0.0, 0.5, 0.0713], ["N", 0.1667, 0.8333, 0.0713], ["N", 0.0, 0.0, 0.0713], ["N", 0.1667, 0.3333, 0.0713], ["N", 0.3333, 0.6667, 0.0713], ["N", 0.3333, 0.1667, 0.0713], ["N", 0.5, 0.5, 0.0713], ["N", 0.6667, 0.8333, 0.0713], ["N", 0.5, 0.0, 0.0713], ["N", 0.6667, 0.3333, 0.0713], ["N", 0.8333, 0.6667, 0.0713], ["N", 0.8333, 0.1667, 0.0713], ["Ga", 0.0, 0.5, 0.1144], ["Ga", 0.1667, 0.8333, 0.1144], ["Ga", 0.0, 0.0, 0.1144], ["Ga", 0.1667, 0.3333, 0.1144], ["Ga", 0.3333, 0.6667, 0.1144], ["Ga", 0.3333, 0.1667, 0.1144], ["Ga", 0.5, 0.5, 0.1144], ["Ga", 0.6667, 0.8333, 0.1144], ["Ga", 0.5, 0.0, 0.1144], ["Ga", 0.6667, 0.3333, 0.1144], ["Ga", 0.8333, 0.6667, 0.1144], ["Ga", 0.8333, 0.1667, 0.1144], ["N", 0.1667, 0.6667, 0.1285], ["N", 0.3333, 1.0, 0.1285], ["N", 0.1667, 0.1667, 0.1285], ["N", 0.3333, 0.5, 0.1285], ["N", 0.5, 0.8333, 0.1285], ["N", 0.5, 0.3333, 0.1285], ["N", 0.6667, 0.6667, 0.1285], ["N", 0.8333, 1.0, 0.1285], ["N", 0.6667, 0.1667, 0.1285], ["N", 0.8333, 0.5, 0.1285], ["N", 0.0, 0.8333, 0.1285], ["N", 1.0, 0.3333, 0.1285], ["Ga", 0.1667, 0.6667, 0.1716], ["Ga", 0.3333, 1.0, 0.1716], ["Ga", 0.1667, 0.1667, 0.1716], ["Ga", 0.3333, 0.5, 0.1716], ["Ga", 0.5, 0.8333, 0.1716], ["Ga", 0.5, 0.3333, 0.1716], ["Ga", 0.6667, 0.6667, 0.1716], ["Ga", 0.8333, 1.0, 0.1716], ["Ga", 0.6667, 0.1667, 0.1716], ["Ga", 0.8333, 0.5, 0.1716], ["Ga", 0.0, 0.8333, 0.1716], ["Ga", 1.0, 0.3333, 0.1716], ["N", 0.0, 0.5, 0.1857], ["N", 0.1667, 0.8333, 0.1857], ["N", 0.0, 0.0, 0.1857], ["N", 0.1667, 0.3333, 0.1857], ["N", 0.3333, 0.6667, 0.1857], ["N", 0.3333, 0.1667, 0.1857], ["N", 0.5, 0.5, 0.1857], ["N", 0.6667, 0.8333, 0.1857], ["N", 0.5, 0.0, 0.1857], ["N", 0.6667, 0.3333, 0.1857], ["N", 0.8333, 0.6667, 0.1857], ["N", 0.8333, 0.1667, 0.1857], ["Ga", 0.0, 0.5, 0.2288], ["Ga", 0.1667, 0.8333, 0.2288], ["Ga", 0.0, 0.0, 0.2288], ["Ga", 0.1667, 0.3333, 0.2288], ["Ga", 0.3333, 0.6667, 0.2288], ["Ga", 0.3333, 0.1667, 0.2288], ["Ga", 0.5, 0.5, 0.2288], ["Ga", 0.6667, 0.8333, 0.2288], ["Ga", 0.5, 0.0, 0.2288], ["Ga", 0.6667, 0.3333, 0.2288], ["Ga", 0.8333, 0.6667, 0.2288], ["Ga", 0.8333, 0.1667, 0.2288], ["N", 0.1667, 0.6667, 0.2429], ["N", 0.3333, 1.0, 0.2429], ["N", 0.1667, 0.1667, 0.2429], ["N", 0.3333, 0.5, 0.2429], ["N", 0.5, 0.8333, 0.2429], ["N", 0.5, 0.3333, 0.2429], ["N", 0.6667, 0.6667, 0.2429], ["N", 0.8333, 1.0, 0.2429], ["N", 0.6667, 0.1667, 0.2429], ["N", 0.8333, 0.5, 0.2429], ["N", 0.0, 0.8333, 0.2429], ["N", 1.0, 0.3333, 0.2429], ["H", 0.3333, 1.0, 0.2654], ["H", 0.1667, 0.1667, 0.2654], ["H", 0.3333, 0.5, 0.2654], ["H", 0.5, 0.8333, 0.2654], ["H", 0.6667, 0.6667, 0.2654], ["H", 0.6667, 0.1667, 0.2654], ["H", 0.8333, 0.5, 0.2654], ["H", 0.0, 0.8333, 0.2654], ["H", 1.0, 0.3333, 0.2654], ["O", 0.8486, 0.6705, 0.8603], ["O", 0.9738, 0.5128, 0.765], ["O", 0.8821, 0.4304, 0.8167], ["O", 0.689, 0.5429, 0.8101], ["O", 0.1608, 0.1137, 0.9048], ["O", 0.5361, 0.2433, 0.7101], ["Al", 0.8351, 0.4957, 0.6716], ["O", 0.9595, 0.4778, 0.9559], ["O", 0.5076, 0.0599, 0.964], ["O", 0.8836, 0.6601, 0.6565], ["Al", 0.83, 0.6468, 0.9005], ["O", 0.0222, 0.0294, 0.7981], ["O", 0.9858, 0.7243, 0.8075], ["O", 0.9247, 0.9297, 0.6552], ["Al", 0.8773, 0.4242, 0.8613], ["Al", 0.6933, 0.3436, 0.7309], ["Al", 0.4198, 0.1242, 0.785], ["O", 0.4025, 0.4902, 0.8061], ["Al", 0.5853, 0.21, 0.8894], ["O", 0.843, 0.0107, 0.7116], ["O", 0.7972, 0.7876, 0.9706], ["O", 0.7012, 0.213, 0.9179], ["Al", 0.4579, 0.5341, 0.7258], ["O", 0.1133, 0.8987, 0.7508], ["O", 0.523, 0.5343, 0.8591], ["Al", 0.0407, 0.2431, 0.8515], ["O", 0.05, 0.3295, 0.7635], ["Al", 0.3398, 0.4815, 0.9436], ["O", 0.4132, 0.6088, 0.9118], ["O", 0.8395, 0.4455, 0.708], ["O", 0.4622, 0.6617, 0.7013], ["O", 0.7136, 0.0398, 0.836], ["Al", 0.9274, 0.8526, 0.9428], ["O", 0.1757, 0.3881, 0.6563], ["O", 0.5983, 0.5024, 0.7092], ["O", 0.9464, 0.0593, 0.8616], ["O", 0.8431, 0.8037, 0.761], ["Ti", 0.8546, 0.5457, 0.7912], ["O", 0.8333, 0.0502, 0.769], ["O", 0.0056, 0.3648, 0.8718], ["O", 0.7043, 0.2804, 0.8593], ["Al", 0.1943, 0.182, 0.9422], ["Al", 0.0067, 0.1649, 0.7793], ["O", 0.0964, 0.1546, 0.7437], ["O", 0.3775, 0.1732, 0.6602], ["Al", 0.7982, 0.3891, 0.9338], ["O", 0.1099, 0.9188, 0.8591], ["O", 0.3107, 0.4941, 0.7506], ["Al", 0.0093, 0.5196, 0.7255], ["O", 0.2266, 0.3235, 0.8611], ["Al", 0.0142, 0.4094, 0.7931], ["O", 0.6587, 0.5802, 0.9129], ["O", 0.5765, 0.5977, 0.7576], ["O", 0.8422, 0.4806, 0.8999], ["O", 0.4846, 0.0476, 0.8707], ["Al", 0.4443, 0.8575, 0.7674], ["Al", 0.3169, 0.2542, 0.8868], ["O", 0.6052, 0.8701, 0.7592], ["O", 0.44, 0.9448, 0.6581], ["O", 0.0511, 0.0174, 0.9589], ["O", 0.9559, 0.4517, 0.6557], ["Al", 0.3298, 0.5742, 0.7836], ["Al", 0.358, 0.4776, 0.8437], ["Al", 0.5389, 0.4682, 0.7857], ["Al", 0.0384, 0.7448, 0.8464], ["Al", 0.6172, 0.1138, 0.8414], ["Al", 0.1664, 0.3427, 0.7327], ["O", 0.3491, 0.1996, 0.9595], ["O", 0.3409, 0.1731, 0.8558], ["Al", 0.7696, 0.9324, 0.8479], ["O", 0.365, 0.6695, 0.6561], ["O", 0.3299, 0.9663, 0.709], ["O", 0.4531, 0.0224, 0.7602], ["O", 0.0104, 0.2619, 0.8146], ["O", 0.4182, 0.752, 0.8001], ["Al", 0.0148, 0.3451, 0.6725], ["O", 0.5713, 0.9598, 0.7087], ["O", 0.6772, 0.784, 0.8704], ["O", 0.5062, 0.8802, 0.9231], ["O", 0.4852, 0.4873, 0.9623], ["O", 0.7431, 0.8152, 0.8174], ["Al", 0.7221, 0.0308, 0.7365], ["Al", 0.7369, 0.6422, 0.7344], ["Al", 0.565, 0.6387, 0.8926], ["O", 0.253, 0.0124, 0.8022], ["O", 0.0804, 0.685, 0.71], ["O", 0.089, 0.9841, 0.6986], ["Al", 0.8263, 0.9961, 0.6732], ["O", 0.4877, 0.2751, 0.9042], ["Al", 0.9832, 0.8228, 0.6771], ["O", 0.1523, 0.8736, 0.6565], ["O", 0.473, 0.2941, 0.7772], ["O", 0.8626, 0.7633, 0.7083], ["O", 0.1793, 0.5462, 0.8039], ["Al", 0.4954, 0.8202, 0.6801], ["O", 0.9031, 0.8572, 0.9051], ["O", 0.4602, 0.4585, 0.657], ["O", 0.6993, 0.1857, 0.7378], ["O", 0.6575, 0.8798, 0.6586], ["O", 0.0641, 0.4015, 0.7093], ["O", 0.7635, 0.063, 0.9636], ["Al", 0.3175, 0.9959, 0.6717], ["Ti", 0.9877, 0.9654, 0.7287], ["Al", 0.4982, 0.3567, 0.9396], ["O", 0.661, 0.3733, 0.9574], ["Al", 0.0299, 0.9845, 0.8824], ["O", 0.0349, 0.5946, 0.8602], ["Al", 0.5097, 0.0742, 0.7217], ["O", 0.4918, 0.0947, 0.8168], ["O", 0.7389, 0.4919, 0.7563], ["Al", 0.0706, 0.651, 0.9398], ["Al", 0.3583, 0.7211, 0.9275], ["O", 0.9439, 0.7002, 0.9344], ["O", 0.3118, 0.3871, 0.7052], ["Ti", 0.6224, 0.0443, 0.9402], ["O", 0.283, 0.75, 0.7519], ["Al", 0.6975, 0.659, 0.8404], ["Al", 0.5102, 0.3514, 0.6813], ["Ti", 0.3245, 0.0169, 0.8434], ["Al", 0.3474, 0.5127, 0.6746], ["O", 0.2355, 0.8114, 0.8389], ["Al", 0.7451, 0.8686, 0.7799], ["O", 0.1948, 0.7871, 0.9606], ["O", 0.8872, 0.1718, 0.6594], ["Ti", 0.0702, 0.9067, 0.7887], ["O", 0.6647, 0.3809, 0.6582], ["O", 0.1785, 0.3255, 0.9596], ["O", 0.1822, 0.6375, 0.9119], ["O", 0.322, 0.6221, 0.9607], ["Al", 0.1443, 0.5441, 0.8778], ["O", 0.2964, 0.5967, 0.8556], ["Al", 0.2807, 0.6954, 0.8257], ["Al", 0.2046, 0.8235, 0.7305], ["O", 0.3336, 0.352, 0.9193]]}, "structure_after_r2scan": {"lattice_angstrom": [[9.567, 5.524, 0.0], [-9.567, 5.524, 0.0], [0.0, 0.0, 45.397]], "sites_fractional": [["Ga", 0.9966, 0.4984, 0.616], ["Ga", 0.1627, 0.836, 0.6174], ["Ga", 0.9934, 0.9949, 0.6175], ["Ga", 0.1699, 0.3399, 0.6171], ["Ga", 0.3342, 0.669, 0.6169], ["Ga", 0.3368, 0.1706, 0.6197], ["Ga", 0.4974, 0.4979, 0.6178], ["Ga", 0.6633, 0.837, 0.6186], ["Ga", 0.4933, 0.9938, 0.6193], ["Ga", 0.6622, 0.3361, 0.6184], ["Ga", 0.836, 0.668, 0.6174], ["Ga", 0.8368, 0.1692, 0.6181], ["N", 0.1643, 0.668, 0.6047], ["N", 0.3321, 0.0024, 0.6038], ["N", 0.1652, 0.1665, 0.6064], ["N", 0.3349, 0.5026, 0.6024], ["N", 0.4996, 0.8351, 0.6027], ["N", 0.4981, 0.3333, 0.603], ["N", 0.6667, 0.669, 0.606], ["N", 0.8305, 0.0018, 0.6033], ["N", 0.665, 0.1666, 0.6069], ["N", 0.8301, 0.4988, 0.6029], ["N", 0.9976, 0.8335, 0.6023], ["N", 0.0, 0.3335, 0.6028], ["Ga", 0.1667, 0.6673, 0.5611], ["Ga", 0.3336, 0.0008, 0.5612], ["Ga", 0.167, 0.1665, 0.5619], ["Ga", 0.3338, 0.5005, 0.5604], ["Ga", 0.5003, 0.834, 0.5606], ["Ga", 0.4995, 0.333, 0.5607], ["Ga", 0.6666, 0.6672, 0.5617], ["Ga", 0.8327, 0.0001, 0.5608], ["Ga", 0.6661, 0.1664, 0.5621], ["Ga", 0.8325, 0.4997, 0.5605], ["Ga", 0.9998, 0.8333, 0.5602], ["Ga", 1.0, 0.3329, 0.5604], ["N", 0.0, 0.5, 0.5467], ["N", 0.1667, 0.8333, 0.5467], ["N", 0.0, 0.0, 0.5467], ["N", 0.1667, 0.3333, 0.5467], ["N", 0.3333, 0.6667, 0.5467], ["N", 0.3333, 0.1667, 0.5467], ["N", 0.5, 0.5, 0.5467], ["N", 0.6667, 0.8333, 0.5467], ["N", 0.5, 0.0, 0.5467], ["N", 0.6667, 0.3333, 0.5467], ["N", 0.8333, 0.6667, 0.5467], ["N", 0.8333, 0.1667, 0.5467], ["Ga", 0.0, 0.5, 0.5036], ["Ga", 0.1667, 0.8333, 0.5036], ["Ga", 0.0, 0.0, 0.5036], ["Ga", 0.1667, 0.3333, 0.5036], ["Ga", 0.3333, 0.6667, 0.5036], ["Ga", 0.3333, 0.1667, 0.5036], ["Ga", 0.5, 0.5, 0.5036], ["Ga", 0.6667, 0.8333, 0.5036], ["Ga", 0.5, 0.0, 0.5036], ["Ga", 0.6667, 0.3333, 0.5036], ["Ga", 0.8333, 0.6667, 0.5036], ["Ga", 0.8333, 0.1667, 0.5036], ["N", 0.1667, 0.6667, 0.4895], ["N", 0.3333, 1.0, 0.4895], ["N", 0.1667, 0.1667, 0.4895], ["N", 0.3333, 0.5, 0.4895], ["N", 0.5, 0.8333, 0.4895], ["N", 0.5, 0.3333, 0.4895], ["N", 0.6667, 0.6667, 0.4895], ["N", 0.8333, 1.0, 0.4895], ["N", 0.6667, 0.1667, 0.4895], ["N", 0.8333, 0.5, 0.4895], ["N", 0.0, 0.8333, 0.4895], ["N", 1.0, 0.3333, 0.4895], ["Ga", 0.1667, 0.6667, 0.4464], ["Ga", 0.3333, 1.0, 0.4464], ["Ga", 0.1667, 0.1667, 0.4464], ["Ga", 0.3333, 0.5, 0.4464], ["Ga", 0.5, 0.8333, 0.4464], ["Ga", 0.5, 0.3333, 0.4464], ["Ga", 0.6667, 0.6667, 0.4464], ["Ga", 0.8333, 1.0, 0.4464], ["Ga", 0.6667, 0.1667, 0.4464], ["Ga", 0.8333, 0.5, 0.4464], ["Ga", 0.0, 0.8333, 0.4464], ["Ga", 1.0, 0.3333, 0.4464], ["N", 0.0, 0.5, 0.4323], ["N", 0.1667, 0.8333, 0.4323], ["N", 0.0, 0.0, 0.4323], ["N", 0.1667, 0.3333, 0.4323], ["N", 0.3333, 0.6667, 0.4323], ["N", 0.3333, 0.1667, 0.4323], ["N", 0.5, 0.5, 0.4323], ["N", 0.6667, 0.8333, 0.4323], ["N", 0.5, 0.0, 0.4323], ["N", 0.6667, 0.3333, 0.4323], ["N", 0.8333, 0.6667, 0.4323], ["N", 0.8333, 0.1667, 0.4323], ["Ga", 0.0, 0.5, 0.3892], ["Ga", 0.1667, 0.8333, 0.3892], ["Ga", 0.0, 0.0, 0.3892], ["Ga", 0.1667, 0.3333, 0.3892], ["Ga", 0.3333, 0.6667, 0.3892], ["Ga", 0.3333, 0.1667, 0.3892], ["Ga", 0.5, 0.5, 0.3892], ["Ga", 0.6667, 0.8333, 0.3892], ["Ga", 0.5, 0.0, 0.3892], ["Ga", 0.6667, 0.3333, 0.3892], ["Ga", 0.8333, 0.6667, 0.3892], ["Ga", 0.8333, 0.1667, 0.3892], ["N", 0.1667, 0.6667, 0.3751], ["N", 0.3333, 1.0, 0.3751], ["N", 0.1667, 0.1667, 0.3751], ["N", 0.3333, 0.5, 0.3751], ["N", 0.5, 0.8333, 0.3751], ["N", 0.5, 0.3333, 0.3751], ["N", 0.6667, 0.6667, 0.3751], ["N", 0.8333, 1.0, 0.3751], ["N", 0.6667, 0.1667, 0.3751], ["N", 0.8333, 0.5, 0.3751], ["N", 0.0, 0.8333, 0.3751], ["N", 1.0, 0.3333, 0.3751], ["H", 0.3333, 1.0, 0.3526], ["H", 0.1667, 0.1667, 0.3526], ["H", 0.3333, 0.5, 0.3526], ["H", 0.5, 0.8333, 0.3526], ["H", 0.6667, 0.6667, 0.3526], ["H", 0.6667, 0.1667, 0.3526], ["H", 0.8333, 0.5, 0.3526], ["H", 0.0, 0.8333, 0.3526], ["H", 1.0, 0.3333, 0.3526], ["Ga", 0.9947, 0.4959, 0.9986], ["Ga", 0.1735, 0.8281, 0.999], ["Ga", 0.0085, 0.0023, 0.0], ["Ga", 0.1663, 0.3322, 0.0004], ["Ga", 0.3341, 0.6638, 0.0005], ["Ga", 0.337, 0.1665, 0.9999], ["Ga", 0.4973, 0.4966, 0.0026], ["Ga", 0.6853, 0.8321, 0.9994], ["Ga", 0.5025, 0.0054, 0.0016], ["Ga", 0.6656, 0.3379, 0.9989], ["Ga", 0.8288, 0.678, 0.0005], ["Ga", 0.8277, 0.1557, 0.0002], ["N", 0.1645, 0.6575, 0.0143], ["N", 0.3323, 0.9979, 0.0144], ["N", 0.171, 0.1685, 0.0146], ["N", 0.3309, 0.4975, 0.0154], ["N", 0.509, 0.8353, 0.0113], ["N", 0.5013, 0.3311, 0.015], ["N", 0.6601, 0.661, 0.0167], ["N", 0.8416, 0.9992, 0.0153], ["N", 0.6716, 0.1743, 0.0145], ["N", 0.8334, 0.5072, 0.0122], ["N", 0.0074, 0.8335, 0.0133], ["N", 0.9949, 0.329, 0.0122], ["Ga", 0.166, 0.6652, 0.057], ["Ga", 0.3324, 0.9998, 0.0572], ["Ga", 0.1674, 0.167, 0.0571], ["Ga", 0.3328, 0.4995, 0.0576], ["Ga", 0.5018, 0.8334, 0.0562], ["Ga", 0.5003, 0.3326, 0.0574], ["Ga", 0.6658, 0.6661, 0.0585], ["Ga", 0.8346, 0.9999, 0.0576], ["Ga", 0.6678, 0.1687, 0.0572], ["Ga", 0.8332, 0.5012, 0.0563], ["Ga", 0.0016, 0.8336, 0.0567], ["Ga", 0.9993, 0.333, 0.0564], ["N", 0.0, 0.5, 0.0713], ["N", 0.1667, 0.8333, 0.0713], ["N", 0.0, 0.0, 0.0713], ["N", 0.1667, 0.3333, 0.0713], ["N", 0.3333, 0.6667, 0.0713], ["N", 0.3333, 0.1667, 0.0713], ["N", 0.5, 0.5, 0.0713], ["N", 0.6667, 0.8333, 0.0713], ["N", 0.5, 0.0, 0.0713], ["N", 0.6667, 0.3333, 0.0713], ["N", 0.8333, 0.6667, 0.0713], ["N", 0.8333, 0.1667, 0.0713], ["Ga", 0.0, 0.5, 0.1144], ["Ga", 0.1667, 0.8333, 0.1144], ["Ga", 0.0, 0.0, 0.1144], ["Ga", 0.1667, 0.3333, 0.1144], ["Ga", 0.3333, 0.6667, 0.1144], ["Ga", 0.3333, 0.1667, 0.1144], ["Ga", 0.5, 0.5, 0.1144], ["Ga", 0.6667, 0.8333, 0.1144], ["Ga", 0.5, 0.0, 0.1144], ["Ga", 0.6667, 0.3333, 0.1144], ["Ga", 0.8333, 0.6667, 0.1144], ["Ga", 0.8333, 0.1667, 0.1144], ["N", 0.1667, 0.6667, 0.1285], ["N", 0.3333, 1.0, 0.1285], ["N", 0.1667, 0.1667, 0.1285], ["N", 0.3333, 0.5, 0.1285], ["N", 0.5, 0.8333, 0.1285], ["N", 0.5, 0.3333, 0.1285], ["N", 0.6667, 0.6667, 0.1285], ["N", 0.8333, 1.0, 0.1285], ["N", 0.6667, 0.1667, 0.1285], ["N", 0.8333, 0.5, 0.1285], ["N", 0.0, 0.8333, 0.1285], ["N", 1.0, 0.3333, 0.1285], ["Ga", 0.1667, 0.6667, 0.1716], ["Ga", 0.3333, 1.0, 0.1716], ["Ga", 0.1667, 0.1667, 0.1716], ["Ga", 0.3333, 0.5, 0.1716], ["Ga", 0.5, 0.8333, 0.1716], ["Ga", 0.5, 0.3333, 0.1716], ["Ga", 0.6667, 0.6667, 0.1716], ["Ga", 0.8333, 1.0, 0.1716], ["Ga", 0.6667, 0.1667, 0.1716], ["Ga", 0.8333, 0.5, 0.1716], ["Ga", 0.0, 0.8333, 0.1716], ["Ga", 1.0, 0.3333, 0.1716], ["N", 0.0, 0.5, 0.1857], ["N", 0.1667, 0.8333, 0.1857], ["N", 0.0, 0.0, 0.1857], ["N", 0.1667, 0.3333, 0.1857], ["N", 0.3333, 0.6667, 0.1857], ["N", 0.3333, 0.1667, 0.1857], ["N", 0.5, 0.5, 0.1857], ["N", 0.6667, 0.8333, 0.1857], ["N", 0.5, 0.0, 0.1857], ["N", 0.6667, 0.3333, 0.1857], ["N", 0.8333, 0.6667, 0.1857], ["N", 0.8333, 0.1667, 0.1857], ["Ga", 0.0, 0.5, 0.2288], ["Ga", 0.1667, 0.8333, 0.2288], ["Ga", 0.0, 0.0, 0.2288], ["Ga", 0.1667, 0.3333, 0.2288], ["Ga", 0.3333, 0.6667, 0.2288], ["Ga", 0.3333, 0.1667, 0.2288], ["Ga", 0.5, 0.5, 0.2288], ["Ga", 0.6667, 0.8333, 0.2288], ["Ga", 0.5, 0.0, 0.2288], ["Ga", 0.6667, 0.3333, 0.2288], ["Ga", 0.8333, 0.6667, 0.2288], ["Ga", 0.8333, 0.1667, 0.2288], ["N", 0.1667, 0.6667, 0.2429], ["N", 0.3333, 1.0, 0.2429], ["N", 0.1667, 0.1667, 0.2429], ["N", 0.3333, 0.5, 0.2429], ["N", 0.5, 0.8333, 0.2429], ["N", 0.5, 0.3333, 0.2429], ["N", 0.6667, 0.6667, 0.2429], ["N", 0.8333, 1.0, 0.2429], ["N", 0.6667, 0.1667, 0.2429], ["N", 0.8333, 0.5, 0.2429], ["N", 0.0, 0.8333, 0.2429], ["N", 1.0, 0.3333, 0.2429], ["H", 0.3333, 1.0, 0.2654], ["H", 0.1667, 0.1667, 0.2654], ["H", 0.3333, 0.5, 0.2654], ["H", 0.5, 0.8333, 0.2654], ["H", 0.6667, 0.6667, 0.2654], ["H", 0.6667, 0.1667, 0.2654], ["H", 0.8333, 0.5, 0.2654], ["H", 0.0, 0.8333, 0.2654], ["H", 1.0, 0.3333, 0.2654], ["O", 0.854, 0.6796, 0.8601], ["O", 0.9738, 0.5162, 0.7656], ["O", 0.8864, 0.4404, 0.8173], ["O", 0.6926, 0.5537, 0.81], ["O", 0.1655, 0.1206, 0.9048], ["O", 0.5333, 0.2454, 0.71], ["Al", 0.834, 0.4978, 0.672], ["O", 0.9622, 0.4849, 0.9558], ["O", 0.5118, 0.0623, 0.9635], ["O", 0.8837, 0.6625, 0.6567], ["Al", 0.8362, 0.6562, 0.9002], ["O", 0.0256, 0.0365, 0.7976], ["O", 0.9904, 0.7335, 0.8075], ["O", 0.9256, 0.934, 0.6555], ["Al", 0.882, 0.434, 0.8614], ["Al", 0.6894, 0.3502, 0.7312], ["Al", 0.4288, 0.1362, 0.7851], ["O", 0.4044, 0.4985, 0.8061], ["Al", 0.5893, 0.2176, 0.8893], ["O", 0.843, 0.014, 0.7119], ["O", 0.8, 0.7918, 0.9705], ["O", 0.7057, 0.221, 0.9177], ["Al", 0.4586, 0.5376, 0.7259], ["O", 0.1155, 0.9005, 0.7515], ["O", 0.5289, 0.5449, 0.859], ["Al", 0.0457, 0.2525, 0.8519], ["O", 0.0551, 0.3382, 0.764], ["Al", 0.3444, 0.4869, 0.9434], ["O", 0.4173, 0.6129, 0.9117], ["O", 0.8374, 0.4481, 0.7083], ["O", 0.4645, 0.6654, 0.7012], ["O", 0.7207, 0.0506, 0.8358], ["Al", 0.9292, 0.8583, 0.9426], ["O", 0.1743, 0.391, 0.6563], ["O", 0.5981, 0.5038, 0.7095], ["O", 0.9521, 0.0692, 0.8618], ["O", 0.8417, 0.8121, 0.76], ["Ti", 0.8571, 0.5539, 0.7914], ["O", 0.836, 0.0606, 0.7692], ["O", 0.0099, 0.3736, 0.872], ["O", 0.7088, 0.2897, 0.8595], ["Al", 0.1958, 0.1871, 0.9421], ["Al", 0.0095, 0.173, 0.7796], ["O", 0.0967, 0.1594, 0.7436], ["O", 0.3766, 0.1733, 0.6601], ["Al", 0.8006, 0.3967, 0.9337], ["O", 0.114, 0.9278, 0.8587], ["O", 0.3128, 0.4982, 0.7508], ["Al", 0.0058, 0.5183, 0.7261], ["O", 0.2318, 0.3325, 0.8614], ["Al", 0.0176, 0.4172, 0.7938], ["O", 0.667, 0.5942, 0.9127], ["O", 0.578, 0.6043, 0.7574], ["O", 0.846, 0.4888, 0.8999], ["O", 0.4903, 0.0553, 0.8704], ["Al", 0.449, 0.8664, 0.7687], ["Al", 0.3212, 0.2618, 0.8869], ["O", 0.6083, 0.8793, 0.7595], ["O", 0.4389, 0.9457, 0.6582], ["O", 0.052, 0.023, 0.9589], ["O", 0.9536, 0.4524, 0.6559], ["Al", 0.3316, 0.5836, 0.7833], ["Al", 0.3631, 0.4873, 0.844], ["Al", 0.5411, 0.4784, 0.7861], ["Al", 0.0429, 0.7532, 0.8463], ["Al", 0.6238, 0.1236, 0.8414], ["Al", 0.1674, 0.3472, 0.733], ["O", 0.3487, 0.2006, 0.9598], ["O", 0.3477, 0.1828, 0.856], ["Al", 0.7757, 0.9428, 0.8478], ["O", 0.3653, 0.6715, 0.6561], ["O", 0.3297, 0.9663, 0.7093], ["O", 0.4541, 0.0285, 0.7604], ["O", 0.0143, 0.2701, 0.815], ["O", 0.4239, 0.7603, 0.8009], ["Al", 0.0135, 0.3464, 0.6727], ["O", 0.5742, 0.9663, 0.7085], ["O", 0.6822, 0.795, 0.8702], ["O", 0.5172, 0.8842, 0.9231], ["O", 0.4876, 0.4893, 0.9624], ["O", 0.7493, 0.8255, 0.8173], ["Al", 0.7241, 0.0385, 0.7366], ["Al", 0.7386, 0.6494, 0.7348], ["Al", 0.5716, 0.6496, 0.8925], ["O", 0.2624, 0.0284, 0.8024], ["O", 0.0841, 0.6845, 0.7112], ["O", 0.0889, 0.9858, 0.6991], ["Al", 0.8256, 0.9983, 0.6736], ["O", 0.4915, 0.2807, 0.9047], ["Al", 0.983, 0.8273, 0.6772], ["O", 0.1516, 0.8759, 0.6567], ["O", 0.4831, 0.3059, 0.7767], ["O", 0.8637, 0.7661, 0.7082], ["O", 0.1827, 0.5562, 0.8041], ["Al", 0.4965, 0.8238, 0.6803], ["O", 0.9081, 0.866, 0.905], ["O", 0.4584, 0.4591, 0.6571], ["O", 0.6986, 0.1925, 0.738], ["O", 0.6579, 0.8825, 0.6585], ["O", 0.0602, 0.4006, 0.7096], ["O", 0.7729, 0.076, 0.9629], ["Al", 0.3166, 0.9966, 0.6722], ["Ti", 0.9869, 0.9679, 0.7294], ["Al", 0.4967, 0.3551, 0.9404], ["O", 0.6624, 0.3764, 0.9576], ["Al", 0.0346, 0.993, 0.8823], ["O", 0.0412, 0.6049, 0.8607], ["Al", 0.5105, 0.0782, 0.7219], ["O", 0.4992, 0.1052, 0.8167], ["O", 0.7448, 0.5029, 0.7562], ["Al", 0.0756, 0.6584, 0.9396], ["Al", 0.3657, 0.7271, 0.9274], ["O", 0.9505, 0.7092, 0.934], ["O", 0.311, 0.3915, 0.7052], ["Ti", 0.6297, 0.0512, 0.9397], ["O", 0.2887, 0.7549, 0.7532], ["Al", 0.7028, 0.6694, 0.8403], ["Al", 0.5094, 0.3532, 0.6814], ["Ti", 0.3307, 0.0263, 0.8434], ["Al", 0.347, 0.5155, 0.6748], ["O", 0.2406, 0.822, 0.8383], ["Al", 0.7494, 0.8794, 0.7799], ["O", 0.1986, 0.7928, 0.961], ["O", 0.8864, 0.1733, 0.6594], ["Ti", 0.0807, 0.9179, 0.7895], ["O", 0.6641, 0.3835, 0.6582], ["O", 0.1819, 0.3309, 0.9597], ["O", 0.1888, 0.6465, 0.9121], ["O", 0.3288, 0.628, 0.9606], ["Al", 0.149, 0.5521, 0.8781], ["O", 0.3006, 0.6053, 0.8559], ["Al", 0.2857, 0.7043, 0.8261], ["Al", 0.2069, 0.8242, 0.7316], ["O", 0.3368, 0.3557, 0.9198]]}, "definitions": "The barrier for holes is the channel's valence edge less the insulator's, and that for electrons is the insulator's conduction edge less the channel's. By our own rule, the glass's valence edge passes over one filled level for every 20 anions, which in oxides usually puts it 0.2 to 0.7 eV under the highest, and with nitrogen can put it further. Its conduction edge passes over up to as many empty levels that are spread over fewer than ten atoms.", "run_times": ["r²SCAN and HSE06 on the channel's crystal (4 atoms): 11 s on 16 vCPUs (Intel Xeon).", "melt, quench and vibrations of the glass with PET-MAD, 6 runs (125 atoms): 1,057 to 2,979 s each on 4 vCPUs (AMD EPYC, Intel Xeon).", "r²SCAN relaxation of the glass in the DFT code, 6 runs (125 atoms): 115 to 722 s each on 16 vCPUs (AMD EPYC, Intel Xeon).", "levels of the glass in the DFT code, once with HSE06 and twice with dielectric-dependent PBE0, 6 runs (125 atoms): 191 to 329 s each on 16 vCPUs (AMD EPYC).", "melt and quench of the insulator on the channel with PET-MAD, 10 runs (302 atoms): 1,320 to 2,757 s each on 16 vCPUs (AMD EPYC).", "r²SCAN relaxation of the stack in the DFT code, 10 runs (392 atoms): 227 to 658 s each on 16 vCPUs (AMD EPYC, Intel Xeon)."]}